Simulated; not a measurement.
{"formula": "CsCaCdI5", "space_group": "C2/c", "property": "relaxed structure and formation energy", "method": {"name": "r²SCAN+rVV10", "program": "our DFT code"}, "notes": ["A learned potential took the relaxation's first steps, and DFT finished it. No distortion of lower symmetry was looked for, except any that an order of spins or orbitals brings, so the crystal may be unstable against one.", "The values with spin–orbit coupling rest on a further run, with no atom moved. All the others leave it out. In our tests on six compounds, our DFT code and VASP differed by 0.01 eV per atom on average in the coupling's effect on the formation energy.", "The hull is built from a list of measured and predicted phases of these elements, in the same method. Most of those were relaxed by a learned potential and then loosely by DFT, which in a few left the potential's cell as it was.", "A label such as I1 counts that element's sites, in the structure's order.", "The formation energy is relative to bcc Cs, fcc Ca, hcp Cd and solid I₂.", "Our list of phases has no other structure of this formula, so none was compared.", "The gap of a halide in r²SCAN+rVV10 is typically 25 to 35% too narrow, by our tests.", "With spin–orbit coupling a gap in r²SCAN+rVV10 is usually too narrow, so it needn't be nearer the real one than the gap without."], "values": {"formation_energy_eV_per_atom": -1.379, "energy_above_hull_meV_per_atom": 49, "cohesive_energy_eV_per_atom": 2.83, "band_gap_eV": 3.25, "gap_is_direct": true, "least_direct_gap_eV": 3.25, "density_g_per_cm3": 4.19, "volume_Å3_per_atom": 45.61, "magnetic_order": "none", "formation_energy_with_spin_orbit_eV_per_atom": -1.363, "band_gap_with_spin_orbit_eV": 2.98, "least_direct_gap_with_spin_orbit_eV": 2.98, "dimensions_of_bonding": 3, "is_polar": false, "nearest_neighbours_Å": {"Cd–I": 2.79, "Ca–I": 3.0, "Cs–I": 3.73}, "neighbours": {"Cs": "9 I at 3.73 to 4.52 Å and 1 Cd at 4.51 Å", "Ca": "6 I (2 at 3.00, 2 at 3.17 and 2 at 3.21 Å) [CaI₆ octahedron, angles 83 to 97°]", "Cd": "4 I (2 at 2.79 and 2 at 2.83 Å) [CdI₄ tetrahedron, angles 98 to 117°]", "I1": "2 Ca at 3.00 Å (136° apart) and 1 Cs at 3.74 Å", "I2": "1 Cd at 2.79 Å, 1 Ca at 3.17 Å and 2 Cs at 3.73 and 4.19 Å", "I3": "1 Cd at 2.83 Å, 1 Ca at 3.21 Å and 2 Cs at 3.84 and 4.52 Å"}, "lowest_mixture_of_other_formulas": [{"formula": "CsCaI3", "space_group": "Pnma", "share_of_atoms": 0.625, "formation_energy_eV_per_atom": -1.859, "structure_is_from": "the Materials Project"}, {"formula": "CdI2", "space_group": "P6_3mc", "share_of_atoms": 0.375, "formation_energy_eV_per_atom": -0.71, "structure_is_from": "the Materials Project"}], "energy_above_that_mixture_meV_per_atom": 49}, "structure": {"cell": {"a": 10.343, "b": 13.68, "c": 11.137, "beta": 112.15}, "sites": [["Cs", "4e", 0, 0.3551, 0.25], ["Ca", "4a", 0, 0, 0], ["Cd", "4e", 0, 0.6845, 0.25], ["I", "4e", 0, 0.0814, 0.25], ["I", "8f", 0.1212, 0.2089, 0.6062], ["I", "8f", 0.1909, 0.4258, 0.9556]], "relaxed_in": "r²SCAN+rVV10", "before_relaxation": {"source": "a calculated one from the Alexandria database", "space_group": "C2/c", "cell": {"a": 10.701, "b": 14.091, "c": 11.495, "beta": 113.88}, "sites": [["Cs", "4e", 0, 0.3453, 0.25], ["Ca", "4a", 0, 0, 0], ["Cd", "4e", 0, 0.6864, 0.25], ["I", "4e", 0, 0.074, 0.25], ["I", "8f", 0.1119, 0.2077, 0.6055], ["I", "8f", 0.1917, 0.432, 0.9417]]}}, "notes_on_the_results": {"notes": ["Through its 6 I, Ca shares corners with 2 Ca (Ca–I–Ca 136°) and 4 Cd. Through its 4 I, Cd shares corners with 4 Ca. That count leaves out Cs.", "No moments survive from a start with parallel spins.", "The band gap is direct, at Γ."], "on_the_method": {"known_error": "On compounds with a large volume per atom in our tests, it missed measured formation enthalpies by 0.06 eV per atom and volumes by 1.7% on average. Its competing phases and elements may have used any of our builds. Put on one zero, their energies agreed within 0.13 meV per atom in nine of ten, but about one magnetic run in fifty ended in another state."}}, "run_times": {"relaxation_and_ground_state": ["The learned potential PET-MAD, first guess at the structure, which DFT may not use (16 atoms): 12 s on 4 vCPUs (AMD EPYC).", "Our DFT code, r²SCAN+rVV10 single point (16 atoms, 16 k-points, spin-polarised): 10 s on 16 vCPUs (AMD EPYC).", "Our DFT code, r²SCAN+rVV10 single point (16 atoms, 12 k-points): 16 s on 4 vCPUs (AMD EPYC).", "Our DFT code, r²SCAN+rVV10 relaxation, 2 runs (16 atoms): 19 s (63 k-points, 2 steps) and 20 s (16 k-points, 7 steps) on 16 vCPUs (AMD EPYC).", "Our DFT code, r²SCAN+rVV10 single point with band energies (16 atoms, 16 k-points, bands at 56 k-points): 15 s on 16 vCPUs (AMD EPYC).", "Our DFT code, r²SCAN+rVV10 single point with band energies (16 atoms, 16 k-points, bands at 5 k-points): 13 s on 4 vCPUs (AMD EPYC).", "Our DFT code, r²SCAN+rVV10+SOC single point with band energies, 2 runs (16 atoms, 12 k-points): 15 s (with a search for the band edges over many further k-points) and 22 s (bands at 12 k-points) on 16 vCPUs (AMD EPYC).", "Together these used 30 vCPU-minutes."]}}